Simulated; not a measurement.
{"material": "amorphous SiO₂/largely crystalline HfO₂ with an oxide layer of 75% Li and 25% Ta", "family": "dipole layers between amorphous silica and largely crystalline hafnia", "design": {"dopant": "Ta", "codopant": "Li", "share": 75}, "added_cations_1e14_per_cm2": {"Li": 5.44, "Ta": 1.81}, "method": "Learned potentials made this structure. NEP89 quenched the two films, and PET-MAD relaxed them, and then, with every mass set to 25 u, melted the middle of the stack at 5000 K, held it at 3200 K for 4.5 ps, cooled it to 1400 K in 9 ps and then to 100 K, and relaxed it. r²SCAN at 500 eV (PAW, Γ point, dipole correction) then relaxed it for up to 12 steps, towards 0.12 eV/Å. Atoms tagged 0 stayed where the potentials put them, and those tagged 2 moved as one body. The undoped stacks' and crystalline oxides' values were calculated beforehand in the DFT code, with the same PAW files. A threshold shift is the vacuum step of a blank, which is the same stack with a layer of HfO₂, less this stack's.", "check_against_measurements": "This method missed its check: for six elements, differences between mean shifts were 0.32 V off, where 0.25 was allowed and predicting no change gives 0.44. That supports a large change's direction, and not its size. The other quantities are unchecked. No measured shift was compared for Li.", "limits": "There is no silicon channel, gate metal or fixed charge, and the layer was put at the interface by hand. The potentials have no explicit long-range electrostatics. PET-MAD's energies favour large dipoles more than r²SCAN's do, so it probably exaggerates differences between layers. The slab's free faces can set its gap. The melt's height is fixed by an assumed volume for each oxide, which the added thickness mostly repeats.", "note": "This is one small glass. Its step scatters from glass to glass by 0.6 to 1.2 V, depending on the layer, so only the mean of many is a prediction. A state's shares are as the DFT code divides it among the atoms, and another division would give other shares.", "zero_of_the_shifts": "The blank only adds HfO₂ to HfO₂, which should shift nothing, yet its vacuum step lies 0.26 ± 0.05 V from that of the stack with no layer, for an unknown cause. So the zero of these shifts is unsure by about that much, and those from the blank were mostly more negative than the measured ones.", "threshold_shift_of_all_cells_V": {"mean": -0.899, "standard_error": 0.077, "cells": 127, "mean_from_the_stack_with_no_layer": -0.644}, "r2SCAN": {"vacuum_step_hafnia_less_silica_eV": -0.582, "slab_gap_eV": 4.186, "highest_filled_state_shares": {"O": 0.91, "Si": 0.03, "Hf": 0.0, "Ta": 0.0, "Li": 0.06}, "lowest_empty_state_shares": {"O": 0.41, "Si": 0.0, "Hf": 0.57, "Ta": 0.02, "Li": 0.0}, "threshold_shift_V": -0.185, "largest_force_left_eV_per_angstrom": 0.103, "dopants": {"Li": {"effective_coordination_number": 3.03, "oxygen_bond_angstrom": 1.948, "share_of_its_oxygens_on_Si": 0.69, "share_of_its_oxygens_on_Hf": 0.31}, "Ta": {"effective_coordination_number": 5.04, "oxygen_bond_angstrom": 1.938, "share_of_its_oxygens_on_Si": 0.33, "share_of_its_oxygens_on_Hf": 0.33}}, "Si_O_Si_bridges": 43, "oxygens_on_one_Si": 10, "O_O_bonds": 0}, "structure_from_the_learned_potentials": {"cell_angstrom": [10.5, 10.5, 28.0], "elements": "O Si Si O O Si Si O O Si O O O O O O Si Si O O O O O Si O O O O O Si O O Si Si Si O O O O O Si O Si O O Si O Si O O O O O O Si Si Si O Si O Si O O O O O Si Si Si O O O O O Hf O O O O O Hf O Hf O Hf O O O O Hf O O O O O Hf O Hf Hf O Hf O O Hf Hf O O O O Hf O O Hf O O Hf Hf O Hf Hf O Hf Hf O O O Hf O O O O Hf O Hf O O Hf Hf O O O O O O O O Ta O Li O O Li Li Ta Li O Li Li O O", "tags": "1000100101101101111100110000111110100111001011001001100111001011001001112222122121212212112222211222212112121122122112121111112121122112221111111111111111111111", "positions_angstrom": [[1.541, 3.345, 11.051], [0.858, 0.258, 6.61], [0.683, 7.931, 6.262], [0.767, 7.976, 7.892], [7.644, 3.192, 13.77], [5.648, 7.048, 6.516], [1.409, 3.101, 6.675], [3.764, 6.705, 12.664], [6.904, 7.275, 5.464], [3.601, 3.196, 14.674], [9.972, 9.625, 12.51], [8.52, 2.298, 8.137], [4.982, 3.071, 13.78], [6.463, 1.243, 12.605], [2.857, 6.079, 7.982], [1.804, 0.022, 11.506], [2.207, 6.7, 12.206], [6.357, 2.212, 13.947], [8.926, 7.598, 11.28], [2.361, 8.597, 9.528], [10.346, 3.455, 6.417], [1.143, 9.414, 5.728], [2.38, 3.115, 13.535], [9.212, 9.167, 11.199], [4.306, 6.373, 5.861], [8.108, 4.556, 6.916], [7.948, 8.412, 7.549], [8.141, 2.042, 5.664], [7.91, 10.111, 11.149], [7.62, 2.564, 9.44], [8.37, 5.201, 12.182], [2.109, 6.34, 10.598], [5.548, 8.027, 10.548], [8.178, 8.204, 5.928], [7.297, 1.076, 11.267], [1.36, 10.481, 8.133], [1.685, 6.778, 5.734], [3.267, 1.656, 10.004], [6.284, 9.073, 9.522], [1.607, 8.143, 12.65], [8.206, 0.493, 6.218], [6.148, 6.028, 7.665], [8.869, 4.224, 13.47], [6.993, 0.261, 7.313], [1.403, 5.457, 12.867], [1.084, 9.732, 12.643], [1.627, 2.932, 8.262], [8.802, 3.104, 6.741], [10.104, 9.397, 9.861], [5.395, 8.51, 7.246], [6.852, 3.969, 9.167], [8.387, 2.28, 10.861], [4.45, 7.133, 9.736], [9.749, 0.4, 6.732], [2.838, 5.842, 6.388], [2.527, 3.055, 9.704], [8.044, 6.288, 11.015], [6.483, 6.791, 11.103], [6.639, 9.308, 7.981], [1.596, 1.596, 6.042], [1.251, 3.854, 12.574], [2.412, 4.269, 6.102], [4.921, 8.931, 11.7], [6.434, 1.47, 9.864], [9.667, 7.594, 5.739], [8.064, 9.692, 5.223], [2.878, 7.017, 9.339], [0.899, 9.18, 8.983], [7.376, 5.182, 8.233], [8.285, 5.908, 9.406], [10.226, 3.466, 12.947], [3.727, 4.121, 9.729], [4.6, 6.536, 20.966], [4.27, 8.285, 22.776], [3.122, 10.036, 22.351], [7.079, 4.786, 22.73], [8.991, 10.012, 17.067], [9.524, 8.289, 22.774], [7.122, 10.039, 20.771], [1.165, 0.038, 16.971], [0.458, 1.286, 21.244], [0.734, 8.225, 18.919], [5.715, 4.785, 21.252], [8.502, 8.263, 18.882], [3.125, 3.035, 22.348], [1.827, 4.791, 22.727], [3.661, 4.582, 15.53], [7.128, 6.53, 20.769], [8.541, 1.274, 18.943], [7.458, 10.005, 18.658], [4.598, 3.036, 20.958], [4.596, 10.039, 20.966], [9.849, 6.539, 20.961], [1.826, 1.286, 22.717], [9.523, 4.791, 22.777], [2.288, 10.232, 18.652], [3.228, 7.933, 15.106], [8.378, 6.536, 22.354], [5.713, 1.288, 21.255], [9.521, 1.282, 22.772], [8.376, 3.037, 22.359], [5.741, 3.133, 17.161], [1.872, 3.04, 20.764], [1.928, 3.077, 18.675], [4.742, 4.943, 17.3], [7.128, 3.036, 20.772], [3.258, 4.559, 18.588], [9.848, 3.04, 20.968], [0.734, 1.276, 19.133], [9.929, 1.328, 17.479], [9.842, 10.036, 20.956], [7.082, 8.286, 22.722], [9.706, 4.732, 16.856], [1.872, 10.033, 20.763], [1.877, 6.536, 20.764], [7.28, 3.012, 18.579], [7.414, 6.515, 18.617], [4.267, 1.29, 22.776], [4.728, 8.25, 17.529], [3.125, 6.535, 22.352], [3.658, 10.091, 14.022], [4.96, 1.208, 16.984], [1.994, 6.454, 18.649], [3.276, 8.453, 18.925], [0.789, 4.778, 19.215], [8.62, 2.814, 16.946], [0.463, 4.79, 21.249], [0.766, 6.143, 17.072], [1.829, 8.288, 22.721], [9.269, 4.878, 14.894], [3.31, 1.476, 18.488], [8.376, 10.035, 22.353], [7.079, 1.29, 22.731], [9.995, 8.149, 17.289], [5.976, 8.273, 19.133], [4.269, 4.782, 22.771], [0.462, 8.29, 21.246], [5.711, 8.287, 21.252], [3.479, 6.621, 17.272], [8.481, 4.735, 18.569], [5.993, 4.814, 19.099], [6.009, 1.243, 18.956], [6.109, 9.882, 17.115], [0.774, 8.368, 15.723], [6.27, 1.259, 15.244], [5.988, 6.572, 17.141], [2.168, 9.598, 15.433], [5.986, 8.428, 14.455], [6.817, 9.898, 15.306], [3.537, 1.982, 15.734], [3.597, 9.94, 16.879], [3.103, 10.358, 10.247], [4.484, 5.363, 10.858], [4.422, 8.448, 13.598], [4.847, 2.575, 9.709], [0.642, 3.085, 17.121], [2.369, 6.292, 15.652], [2.674, 1.566, 11.919], [8.742, 6.636, 16.973], [1.17, 10.478, 14.093]]}, "structure_after_r2SCAN": {"cell_angstrom": [10.5, 10.5, 28.0], "elements": "O Si Si O O Si Si O O Si O O O O O O Si Si O O O O O Si O O O O O Si O O Si Si Si O O O O O Si O Si O O Si O Si O O O O O O Si Si Si O Si O Si O O O O O Si Si Si O O O O O Hf O O O O O Hf O Hf O Hf O O O O Hf O O O O O Hf O Hf Hf O Hf O O Hf Hf O O O O Hf O O Hf O O Hf Hf O Hf Hf O Hf Hf O O O Hf O O O O Hf O Hf O O Hf Hf O O O O O O O O Ta O Li O O Li Li Ta Li O Li Li O O", "tags": "1000100101101101111100110000111110100111001011001001100111001011001001112222122121212212112222211222212112121122122112121111112121122112221111111111111111111111", "positions_angstrom": [[1.472, 3.368, 10.942], [0.858, 0.258, 6.61], [0.683, 7.931, 6.262], [0.767, 7.976, 7.892], [7.612, 3.132, 13.629], [5.648, 7.048, 6.516], [1.409, 3.101, 6.675], [3.737, 6.653, 12.549], [6.904, 7.275, 5.464], [3.566, 3.151, 14.485], [9.93, 9.585, 12.46], [8.52, 2.298, 8.137], [4.949, 3.054, 13.589], [6.387, 1.187, 12.475], [2.857, 6.079, 7.982], [1.663, -0.064, 11.237], [2.168, 6.676, 12.132], [6.307, 2.182, 13.786], [8.907, 7.559, 11.288], [2.389, 8.592, 9.474], [10.346, 3.455, 6.417], [1.143, 9.414, 5.728], [2.335, 3.064, 13.372], [9.178, 9.123, 11.146], [4.306, 6.373, 5.861], [8.108, 4.556, 6.916], [7.948, 8.412, 7.549], [8.141, 2.042, 5.664], [7.882, 10.065, 11.084], [7.608, 2.559, 9.423], [8.325, 5.134, 12.074], [2.031, 6.345, 10.532], [5.52, 7.99, 10.479], [8.178, 8.204, 5.928], [7.265, 1.025, 11.177], [1.36, 10.481, 8.133], [1.685, 6.778, 5.734], [3.266, 1.662, 10.015], [6.288, 9.045, 9.505], [1.604, 8.138, 12.569], [8.206, 0.493, 6.218], [6.148, 6.028, 7.665], [8.834, 4.166, 13.348], [6.993, 0.261, 7.313], [1.359, 5.439, 12.805], [1.042, 9.711, 12.481], [1.627, 2.932, 8.262], [8.802, 3.104, 6.741], [10.045, 9.321, 9.793], [5.395, 8.51, 7.246], [6.852, 3.969, 9.167], [8.365, 2.23, 10.832], [4.438, 7.076, 9.695], [9.749, 0.4, 6.732], [2.838, 5.842, 6.388], [2.53, 3.059, 9.682], [8.019, 6.272, 10.974], [6.462, 6.782, 11.07], [6.639, 9.308, 7.981], [1.596, 1.596, 6.042], [1.2, 3.84, 12.469], [2.412, 4.269, 6.102], [4.83, 8.935, 11.555], [6.42, 1.448, 9.778], [9.667, 7.594, 5.739], [8.064, 9.692, 5.223], [2.862, 7.012, 9.314], [0.899, 9.18, 8.983], [7.376, 5.182, 8.233], [8.287, 5.926, 9.372], [10.188, 3.41, 12.823], [3.734, 4.12, 9.725], [4.592, 6.5, 20.66], [4.262, 8.249, 22.471], [3.113, 10.0, 22.045], [7.07, 4.75, 22.425], [8.985, 9.989, 16.749], [9.515, 8.252, 22.468], [7.113, 10.003, 20.466], [1.173, 0.059, 16.687], [0.449, 1.25, 20.939], [0.738, 8.22, 18.61], [5.706, 4.749, 20.947], [8.518, 8.247, 18.584], [3.116, 2.999, 22.043], [1.818, 4.755, 22.421], [3.618, 4.541, 15.312], [7.119, 6.494, 20.464], [8.529, 1.241, 18.643], [7.464, 9.969, 18.366], [4.589, 3.0, 20.652], [4.588, 10.002, 20.661], [9.84, 6.503, 20.656], [1.817, 1.25, 22.411], [9.514, 4.755, 22.472], [2.272, 10.189, 18.388], [3.3, 7.95, 14.992], [8.369, 6.5, 22.048], [5.704, 1.252, 20.95], [9.512, 1.246, 22.467], [8.367, 3.001, 22.054], [5.729, 3.098, 16.897], [1.864, 3.004, 20.459], [1.93, 3.028, 18.381], [4.75, 4.908, 17.052], [7.119, 3.0, 20.467], [3.244, 4.512, 18.321], [9.84, 3.004, 20.663], [0.71, 1.244, 18.834], [9.918, 1.304, 17.179], [9.833, 10.0, 20.65], [7.073, 8.249, 22.417], [9.75, 4.702, 16.687], [1.864, 9.997, 20.458], [1.868, 6.499, 20.459], [7.283, 2.988, 18.291], [7.403, 6.504, 18.319], [4.258, 1.254, 22.471], [4.708, 8.211, 17.233], [3.116, 6.499, 22.046], [3.671, 10.067, 13.795], [4.95, 1.164, 16.773], [1.996, 6.419, 18.36], [3.273, 8.415, 18.64], [0.742, 4.74, 18.874], [8.623, 2.811, 16.686], [0.454, 4.754, 20.944], [0.793, 6.166, 16.761], [1.82, 8.252, 22.416], [9.25, 4.851, 14.734], [3.299, 1.44, 18.255], [8.367, 9.999, 22.047], [7.07, 1.254, 22.426], [9.994, 8.124, 16.99], [5.978, 8.219, 18.83], [4.26, 4.746, 22.466], [0.453, 8.253, 20.94], [5.702, 8.251, 20.947], [3.493, 6.561, 17.033], [8.471, 4.712, 18.33], [5.986, 4.796, 18.803], [6.004, 1.209, 18.676], [6.1, 9.835, 16.848], [0.781, 8.414, 15.414], [6.243, 1.219, 15.065], [5.99, 6.537, 16.829], [2.179, 9.641, 15.2], [6.053, 8.434, 14.217], [6.895, 9.885, 15.1], [3.496, 1.922, 15.52], [3.589, 9.938, 16.652], [3.161, 10.332, 10.164], [4.482, 5.354, 10.88], [4.446, 8.41, 13.454], [4.843, 2.575, 9.736], [0.66, 3.037, 16.812], [2.394, 6.251, 15.415], [2.53, 1.476, 11.83], [8.759, 6.602, 16.719], [1.23, 10.579, 13.847]]}, "run_times": ["melt and quench of 2 cells with the learned potential PET-MAD, 64 runs (160 atoms): 2,686 to 5,239 s each on 4 vCPUs (AMD EPYC, Intel Xeon).", "r²SCAN relaxation, 127 runs (160 atoms): 99 to 911 s each on 16 vCPUs (AMD EPYC, Intel Xeon).", "HSE06 single point, 3 runs (160 atoms): 622 to 738 s each on 16 vCPUs (Intel Xeon)."]}